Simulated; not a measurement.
{"formula": "Cs3Ge2H4", "space_group": "C2/c", "property": "band gap", "method": {"name": "HSE06, without phonons or spin–orbit coupling", "program": "dft", "known_error": "We have no test on such magnets, and in our tests on 44 magnetic insulators of 3d metals HSE06 missed the measured gap by 0.7 eV on average."}, "notes": ["HSE06's band edges were sought on its k-mesh, at points where the ground state's bands lie at or near their edges, and where its own levels pointed to a narrower gap. So a place that symmetry doesn't fix is usually taken from those bands, and is only rough.", "Coordinates of k are in the reciprocal axes of the conventional cell.", "The remaining notes are on the crystal's structure and ground state.", "r²SCAN+rVV10 can choose the wrong magnetic order, or give one to a crystal that really has none."], "structure": {"cell": {"a": 13.236, "b": 9.542, "c": 9.732, "beta": 106.18}, "sites": [["Cs", "4e", 0, 0.0849, 0.25], ["Cs", "8f", 0.1631, 0.4446, 0.6737], ["Ge", "8f", 0.1578, 0.1969, 0.9819], ["H", "8f", 0.0967, 0.3424, 0.9306], ["H", "8f", 0.1474, 0.1555, 0.8184]], "relaxed_in": "r²SCAN+rVV10", "starting_structure": "a calculated one from the Alexandria database"}, "values": {"band_gap_eV": 0.09, "gap_type": "indirect", "valence_top_at": "near k = (0.2, 0.57, 0.43)", "conduction_bottom_at": "zone-boundary point k = (0.5, 0.5, 0)", "least_direct_gap_eV": 0.27, "least_direct_gap_at": "zone-boundary point k = (0.5, 0.5, 0)"}, "ground_state": {"method": "r²SCAN+rVV10", "program": "dft", "energy_above_hull_meV_per_atom": 81, "band_gap_eV": 0.14, "magnetic_order": "antiferromagnetic"}, "notes_on_the_results": {"notes": ["At their nearest, the two edges' k-points lie 0.29 Å⁻¹ apart.", "The remaining notes are on the crystal's structure and ground state.", "Each spin is spread over several atoms or lies between them. The spin density's absolute value adds up to 0.68 μB per formula unit, and the moments within atomic spheres, without their signs, to 0.03. The state that counts as parallel spins has a net moment of 0.78 μB per formula unit."]}, "run_times": {"this_property": ["HSE06 single point with band energies, 3 runs (18 atoms, 18 k-points, bands at 7 k-points, spin-polarised): 95 s to 2.0 min each on 32 vCPUs (Intel Xeon), summing to 5.1 min."]}}